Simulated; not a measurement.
{"material": "amorphous Sn₅₆Ga₂₃In₂₁ oxide", "nominal_atomic_percent": {"Ga": 8.27, "In": 7.55, "O": 64.03, "Sn": 20.14}, "how_its_cells_were_made": "The learned potential PET-MAD-S 1.6 cooled 6 melts of about 100 atoms (starting temperature 3400 to 4000 K) at 75 to 87 K/ps, with its pressure corrected to DFT's, to 45% of their starting temperature, and then to 300 K in a few ps. VASP, in r²SCAN+rVV10 without spin, then relaxed each glass's atoms and volume at 0 K. Springs kept the hot anions from pairing. So fast a quench leaves more disorder than a real glass has, and the composition may really crystallise or unmix.", "cell": "Number 1 of 6. One cell's values scatter about the glass's.", "atoms_in_the_cell": {"Ga": 8, "In": 8, "O": 64, "Sn": 20}, "structure": {"method": "A learned potential's quench, last relaxed in r²SCAN+rVV10 by our DFT code.", "cubic_cell_side_angstrom": 10.937, "positions_angstrom": {"Ga": [[10.24, 7.8, 7.82], [1.13, 1.85, 9.69], [3.87, 8.11, 10.49], [9.01, 10.07, 8.9], [4.01, 9.96, 5.54], [9.96, 5.18, 7.39], [10.13, 8.06, 2.24], [5.4, 10.22, 9.3]], "In": [[0.5, 4.99, 1.84], [3.51, 7.28, 7.47], [6.59, 8.13, 7.38], [0.84, 6.9, 5.02], [9.35, 9.79, 5.43], [2.62, 10.08, 2.21], [4.2, 1.92, 0.64], [5.77, 5.41, 9.68]], "O": [[3.31, 5.48, 8.56], [7.69, 4.71, 10.1], [9.31, 10.78, 10.65], [2.02, 5.27, 0.55], [7.39, 2.45, 6.69], [0.03, 7.04, 10.59], [6.13, 8.09, 2.64], [9.12, 6.39, 8.51], [4.41, 3.85, 10.67], [3.43, 3.31, 2.32], [8.75, 0.14, 7.18], [5.44, 3.65, 8.27], [5.9, 6.14, 7.57], [8.26, 4.86, 6.23], [0.6, 6.31, 7.83], [6.97, 7.26, 10.27], [1.18, 0.01, 10.57], [0.23, 6.72, 2.99], [8.02, 3.09, 3.78], [7.21, 10.65, 1.56], [9.83, 4.88, 0.53], [8.31, 5.63, 3.48], [4.77, 8.48, 8.74], [8.0, 2.28, 0.97], [1.48, 3.76, 9.23], [1.26, 0.79, 2.35], [5.89, 2.29, 2.74], [5.54, 1.01, 10.14], [10.72, 5.26, 5.66], [10.78, 2.29, 0.07], [3.26, 6.25, 2.86], [8.34, 1.84, 9.24], [5.35, 3.62, 4.98], [7.22, 9.89, 9.79], [0.14, 9.38, 1.44], [5.01, 9.45, 0.17], [3.34, 9.14, 3.94], [4.8, 8.32, 5.93], [9.14, 8.66, 3.61], [9.85, 3.68, 8.43], [5.84, 10.4, 7.45], [2.26, 1.78, 4.68], [2.72, 10.19, 6.78], [5.94, 6.16, 4.53], [10.75, 9.26, 8.84], [3.08, 2.34, 7.12], [4.01, 0.63, 2.27], [8.68, 7.73, 1.13], [7.78, 0.27, 4.61], [10.64, 8.25, 6.05], [0.26, 0.14, 5.29], [5.89, 5.08, 1.74], [2.53, 8.65, 0.77], [4.92, 0.62, 5.1], [9.67, 0.92, 2.75], [4.48, 6.49, 0.01], [0.36, 1.32, 8.02], [10.91, 3.59, 3.26], [2.97, 1.73, 9.88], [8.52, 8.67, 7.84], [2.78, 6.72, 5.58], [2.31, 7.79, 9.32], [10.13, 2.56, 5.56], [7.48, 8.57, 5.54]], "Sn": [[3.47, 3.39, 8.75], [6.47, 4.34, 3.39], [9.38, 2.04, 7.4], [8.82, 6.42, 10.49], [9.08, 3.31, 10.44], [7.44, 0.76, 10.73], [0.31, 1.65, 3.93], [10.69, 0.46, 1.03], [1.77, 0.96, 6.58], [6.79, 8.69, 0.81], [3.91, 5.1, 1.36], [7.67, 1.28, 2.85], [0.93, 8.91, 10.46], [4.11, 2.05, 3.79], [9.42, 4.25, 4.58], [4.24, 7.27, 4.19], [6.68, 0.69, 6.2], [7.51, 7.45, 3.94], [1.51, 5.78, 9.56], [6.35, 4.32, 6.66]]}}, "density": {"method": "The volume that VASP's r²SCAN+rVV10 gave after the learned potential's quench.", "known_error": "It was 4% from the measured density (root mean square) in 45 oxide glasses and dense films.", "g_per_cm3": 6.19}, "thermal_conductivity": {"method": "Calculated by the harmonic theory of Allen and Feldman, in r²SCAN+rVV10 without spin, by our plane-wave PAW DFT code. That relaxed the cell's atoms again at its volume, to 0.003 eV/Å, and found its force constants by perturbation theory, at 500 eV and Γ. They were interpolated to 4×4×4 wavevectors, with the long-ranged forces of the Born charges. A mode's diffusivity sums its couplings to the others by the heat flux, and we gave that sum's delta function a Gaussian's standard deviation of 1.1 meV, which is four spacings of the lower half of the modes. The modes have Bose–Einstein statistics, and the structure is frozen at every temperature. Anharmonicity, the long free paths of sound waves, any electrons' heat and a film's interfaces are left out.", "known_error": "It usually reads low, and it failed its check on films. For about 55 bulk oxide glasses at room temperature, it gave a median 0.8 of the measured value, and 0.65 to 1.1 for eight in ten. About a quarter of those were measured as diffusivities, which we multiplied by our own heat capacities. For 19 oxide and nitride films the median was 0.8 too, but that range was 0.5 to 1.6, and it predicted the changes between one laboratory's films no better than assuming none. In–Zn and In–Ga–Zn oxides read 0.45 to 0.75, and no oxide of Hf or Zr could be checked. Other temperatures are nearly unchecked, and the cold values can be much lower still, as Si₃N₄'s was at 100 K.", "at_300_k_w_per_m_k": 0.76, "along_x_y_and_z_at_300_k_w_per_m_k": [0.717, 0.791, 0.774], "by_temperature_w_per_m_k": {"100 K": 0.414, "150 K": 0.55, "200 K": 0.645, "250 K": 0.713, "300 K": 0.76, "400 K": 0.82, "500 K": 0.853, "600 K": 0.872}}, "dielectric_response": {"method": "Perturbation theory in r²SCAN+rVV10 by our DFT code, on a shifted 2×2×2 mesh, with the ions' part from the harmonic modes at Γ. One soft mode can dominate that part in a cell.", "known_error": "These weren't themselves checked against measurements. In 356 oxide cells both constants were a median 2% above those of a method in VASP, whose static constant erred by about 25% against measured oxides. That one was 1.6 to 1.8 times too high for five of nine films with much La or Zr, and only 0.4 to 0.6 of the four highest measured constants, those of Nb₂O₅, SrTa₂O₆, LaLuO₃ and a bismuth borate.", "electronic_dielectric_constant": 4.11, "static_dielectric_constant": 13.9, "mean_born_charges_e": {"Ga": 3.01, "In": 3.43, "O": -2.06, "Sn": 4.01}}, "run_times": ["r²SCAN+rVV10 relaxation, perturbation theory with a field and Allen–Feldman sums in our DFT code (100 atoms): 780 s on 16 vCPUs (AMD EPYC)."]}